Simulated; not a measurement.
{"formula": "Li2PdTeO6", "space_group": "Pnn2", "property": "Bader charges", "method": {"name": "r²SCAN, with Bader's analysis of the density", "program": "our DFT code", "known_error": "In our tests on over 100 crystals, our DFT code's and VASP's mean charges of an element differed by 0.01 e in the median, and by about 0.3 e at most, in perchlorates, where our DFT code's match a calculation with all the electrons."}, "notes": ["A Bader charge is not an oxidation state: in a salt it's usually smaller, and in an alloy it also counts how the atoms share the space.", "Our own script averages the atoms' charges, and gives any maximum of the density on a bond between two like atoms of a non-metal or metalloid to those atoms.", "The values leave out spin–orbit coupling.", "The remaining notes are on the crystal's structure and ground state.", "In our tests on compounds of Rh, Ir, Pd, Pt or Au with oxygen or a halogen, the gap in r²SCAN was typically 30 to 50% narrower than HSE06's, which may itself be too wide."], "structure": {"cell": {"a": 4.824, "b": 5.139, "c": 8.337}, "sites": [["Li", "2a", 0, 0, 0], ["Li", "2b", 0, 0.5, 0.3966], ["Pd", "2a", 0, 0, 0.6033], ["Te", "2b", 0, 0.5, 0.7891], ["O", "4c", 0.2055, 0.334, 0.6148], ["O", "4c", 0.2102, 0.821, 0.7768], ["O", "4c", 0.2453, 0.3333, 0.9403]], "relaxed_in": "r²SCAN", "starting_structure": "a calculated one from the Open Quantum Materials Database"}, "values": {"mean_charges_e": {"Li": 0.91, "Pd": 1.55, "Te": 3.37, "O": -1.12}, "mean_basin_volumes_Å3": {"Li": 2.9, "Pd": 10.9, "Te": 8.8, "O": 13.0}}, "ground_state": {"method": "r²SCAN", "program": "our DFT code", "energy_above_hull_meV_per_atom": 5, "magnetic_order": "none"}, "notes_on_the_results": {"notes": ["The remaining notes are on the crystal's structure and ground state.", "The crystal lies 5 meV per atom above another structure of this formula, one from our own calculations in space group R3."]}, "run_times": {"this_property": ["Our DFT code, r²SCAN single point with Bader charges (20 atoms, 192 k-points): 64 s on 4 vCPUs (Intel Xeon)."]}}